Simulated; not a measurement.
{"formula": "Y3PdZn3Ge2", "space_group": "P-62m", "property": "orbital make-up of the electronic states", "method": {"name": "r²SCAN, with Löwdin's projections of the states", "program": "our DFT code", "known_error": "In our tests on 61 crystals, our DFT code and VASP agreed within 0.05 eV on a centre and 1 point on a share nine times in ten, but another choice of orbitals often changes a share by 10 to 60% of itself, and typically moves a centre by 0.1 eV, or by 0.3 for an early metal's d and 0.7 for a metal's p."}, "notes": ["Our DFT code projects the states on free atoms' orbitals, made orthogonal by Löwdin's method, and our own script averages over energy, so counts and shares are approximate.", "A shell's centre is the mean energy of the middle 80% of its filled states, over all its element's atoms, and its marks are the means around their 10% and 90% points. Its count includes its share of the bonds, so a formally empty shell has one too.", "In our tests against measurement (in arXiv:1505.05245 and arXiv:2007.11150), r²SCAN put the d states of Zn and Cd 1.6 to 3.2 eV too high.", "Energies are from the Fermi level, and states are counted down to −12 eV, or −17 for Y 4d, Zn 3d, Ge 4s and Ge 4p. A shell may have gaps between its marks, so its centre is a mean and needn't be a level. Weight in a distant band can pull a mark far out, and the centre too.", "Densities of states are of both spins, and are converged to about 5%, except beside narrow peaks and in dips. Those at the Fermi level are averaged over about 0.1 eV, so beside a steep edge they take in its tail.", "The rest of the states lies in shells that aren't named, such as most elements' outer s, or in no orbital, as between the atoms. Most metals' empty p shells aren't projected on, so their neighbours' counts and shares take in part of that weight.", "The d shell of Y is wide enough to take in part of the neighbours' states, so its weight in the filled states and at the Fermi level can be too high."], "values": {"filled_shells": {"Y 4d": {"electrons_per_atom": 2.3, "centre_eV": -2.38, "lower_mark_eV": -7.0, "upper_mark_eV": -0.4}, "Pd 4d": {"electrons_per_atom": 9.4, "centre_eV": -3.31, "lower_mark_eV": -4.5, "upper_mark_eV": -2.4}, "Zn 3d": {"electrons_per_atom": 10.0, "centre_eV": -7.3, "lower_mark_eV": -7.6, "upper_mark_eV": -7.1}, "Ge 4s": {"electrons_per_atom": 1.4, "centre_eV": -8.81, "lower_mark_eV": -9.7, "upper_mark_eV": -5.1}, "Ge 4p": {"electrons_per_atom": 3.5, "centre_eV": -2.53, "lower_mark_eV": -5.2, "upper_mark_eV": -1.1}}, "states_at_the_fermi_level_per_eV_per_atom": 0.36, "mean_states_per_eV_per_atom_in_ranges_from_the_fermi_level": {"−1.5 to 0 eV": 0.43, "−0.3 to 0 eV": 0.4, "0 to 0.3 eV": 0.34, "0 to 1.5 eV": 0.36}, "shares_at_the_fermi_level_percent": {"Y 4d": 58, "Ge 4p": 11, "Pd 4d": 3, "Zn 3d": 1, "the rest": 27}, "states_at_the_fermi_level_per_eV_per_atom_of_its_element": {"Y 4d": 0.63, "Pd 4d": 0.097, "Zn 3d": 0.009, "Ge 4s": 0.006, "Ge 4p": 0.17}}, "structure": {"cell": {"a": 6.946, "c": 4.215}, "sites": [["Y", "3f", 0.4143, 0, 0], ["Pd", "1a", 0, 0, 0], ["Zn", "3g", 0.7647, 0, 0.5], ["Ge", "2d", "1/3", "2/3", 0.5]], "relaxed_in": "r²SCAN", "starting_structure": "a guess, made by putting other elements into another crystal's structure, and relaxing or resizing it with learned potentials"}, "ground_state": {"method": "r²SCAN", "program": "our DFT code", "energy_above_hull_meV_per_atom": 0, "magnetic_order": "none"}, "notes_on_the_results": {"notes": ["Within 1.5 eV of the Fermi level the density of states, per eV and atom and averaged over about 0.1 eV, is highest (0.68) at the lower end of that range. Within 1.5 eV of the Fermi level it is lowest (0.25) at +0.45 eV."]}, "run_times": {"this_property": ["Our DFT code, r²SCAN single point with density of states (9 atoms, 324 k-points, 1,936-point k-mesh for the density of states): 18 s on 16 vCPUs (AMD EPYC)."]}}